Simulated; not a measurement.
{"formula": "W11MoO36", "space_group": "Pmmm", "property": "refractive index and optical absorption", "method": {"name": "r²SCAN by independent particles, moved to HSE06's gap, without excitons, local fields, phonons or spin–orbit coupling", "program": "dft", "known_error": "In our tests on 54 crystals with direct gaps over 1.2 eV, it missed the refractive index measured below the gap by 3% on average, while Abbe numbers were about a quarter too high, and absorption near the edge was often only half the measured."}, "notes": ["If p, d or f levels of W form a band edge, spin–orbit coupling mixes them, which can brighten a weak or forbidden transition, though not one that parity forbids, and can shrink the spread between polarisations.", "But for a few atoms, the crystal's cell is nearly 4 copies of a smaller one. The smaller cell's bands and phonon branches are folded into this one's zone, so a gap may be direct, or a state or mode lie at Γ, only by that folding.", "The onsets share the error of HSE06's gap. In our tests on 150 semiconductors to which it gave 1 to 4 eV, HSE06 missed the measured gap by 0.3 eV on average, and was up to about 1 eV too narrow in ionic ones.", "Coordinates of k are in the reciprocal axes of the conventional cell."], "structure": {"cell": {"a": 3.796, "b": 7.382, "c": 25.565}, "sites": [["W", "1a", 0, 0, 0], ["W", "2r", 0, 0.5, 0.2501], ["W", "4u", 0, 0.2501, 0.3751], ["W", "4u", 0, 0.25, 0.125], ["Mo", "1c", 0, 0, 0.5], ["O", "1b", 0.5, 0, 0], ["O", "1d", 0.5, 0, 0.5], ["O", "2q", 0, 0, 0.1429], ["O", "2q", 0, 0, 0.3572], ["O", "2r", 0, 0.5, 0.1071], ["O", "2r", 0, 0.5, 0.3931], ["O", "2t", 0.5, 0.5, 0.2501], ["O", "4u", 0, 0.1779, 0.4464], ["O", "4u", 0, 0.1787, 0.0536], ["O", "4u", 0, 0.3214, 0.1965], ["O", "4u", 0, 0.3212, 0.3036], ["O", "4v", 0.5, 0.2501, 0.3752], ["O", "4v", 0.5, 0.25, 0.125]], "relaxed_in": "r²SCAN", "starting_structure": "a calculated one from the Materials Project"}, "values": {"refractive_index_at_long_wavelengths": 2.47, "electronic_permittivity": 6.12, "refractive_index_at_589_nm": 2.76, "refractive_index_at_589_nm_by_polarisation": {"along a": 2.88, "along b": 2.67, "along c": 2.71}, "birefringence_at_long_wavelengths": 0.093, "birefringence_at_589_nm": 0.212, "abbe_number": null, "onset_of_direct_absorption_at_1_per_μm_eV": 2.68, "onset_above_band_gap_eV": 1.09, "onset_of_direct_absorption_at_10_per_μm_eV": 2.75, "direct_absorption_at_589_nm_per_μm": 0, "efficiency_of_an_ideal_solar_cell_0.5_μm_thick_by_direct_absorption_percent": 6.0}, "ground_state": {"method": "r²SCAN", "program": "dft", "energy_above_hull_meV_per_atom": 53, "magnetic_order": "none"}, "notes_on_the_results": {"notes": ["Every transition is moved up by 0.76 eV, which makes the least direct gap 2.27 eV, as in HSE06. The band gap in HSE06 is 1.59 eV, and without phonons nothing is absorbed between the two.", "The transition across r²SCAN's least direct gap, at a point near k = (0, 0.38, 0.17), is forbidden or nearly so: its Kane energy 2|p|²/m is under 0.01 eV. The first transition at that point whose mean Kane energy is 1 eV or more lies 0.49 eV higher.", "Direct absorption that is under 1 per μm, but can still matter in a thick piece, begins at the least direct gap of 2.27 eV.", "Some polarisation reaches 1 per μm at 2.58 eV, and at 2.71 eV all of them do, a spread of 0.13 eV. By axis, it is first reached at 2.58 eV along a, 2.71 eV along b and 2.70 eV along c.", "Up to 9 eV, the mean ε₂, smoothed, has peaks of 11 at 4.8 eV and 1.6 at 8.6 eV.", "The mean index rises by 0.3891 from 656 to 486 nm, for an Abbe number of 4.5, which doesn't count, since the crystal absorbs at or near those wavelengths.", "Sunlight (AM1.5G) offers 25.7 mA/cm² above the band gap of 1.59 eV, of which a film 500 nm thick on a mirror, with no reflection at its front, absorbs 5.2 by direct transitions. With only the radiative loss of a perfect absorber with that gap, a film's efficiency would be 6.0%.", "The remaining notes are on the crystal's structure and ground state.", "At its size, the gap in r²SCAN is typically 20 to 40% too narrow, by our tests, and can be under half the real one."]}, "run_times": {"this_property": ["HSE06 single point with band energies (48 atoms, 18 k-points, bands at 9 k-points): 68 s on 32 vCPUs (Intel Xeon).", "r²SCAN single point with independent-particle optics, 2 runs (48 atoms, 48 k-points): 49 s (1 k-point for the optics, 129 empty bands) and 26 min (210 empty bands) on 16 vCPUs (AMD EPYC).", "Together these used 7.8 vCPU-hours."]}}